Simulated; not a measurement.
{"property": "binding energies and charge levels of a defect pair", "host": "monoclinic HfO₂", "formula": "HfO2", "space_group": "P2_1/c", "defect": "Sn on a site of Hf next to Ti on a site of Hf", "symbol": "Sn_Hf–Ti_Hf", "method": "The defects' values and the gaps are calculated by DFT, and not measured. The main ones are the hybrid HSE06's, with PBE0's and r²SCAN's beside them where those were obtained. The program is the DFT code, a plane-wave PAW code, at 420 eV, with one mean-value k-point in each supercell. In every functional the cell is held at r²SCAN's lattice, and the host's sites and the distances between them are r²SCAN's. At each charge r²SCAN relaxed many starts in the small cell (sites, bonds made or broken, spins and random moves), and the best of those in the main cell. HSE06 then relaxed the best few at the charges that might be stable, with further starts where a carrier might settle on one atom. PBE0, whose gap is wider, relaxed HSE06's lowest states again. Charged cells have Kumagai and Oba's correction (Phys. Rev. B 89, 195205), by our own code, with the static permittivity. Band edges are the perfect crystal's in the same functional, a hybrid's from a coarse mesh plus r²SCAN's change to a fine one, and they aren't shifted to the measured gap. As a check of the size, r²SCAN's lowest structures were relaxed again in the large cell. There is no spin–orbit coupling, dispersion term or vibrational energy. Each run's spin is collinear and fixed. Open shells with no net spin were tried only on dangling bonds in a covalent crystal, or where some moments had turned over by themselves. Holes on separate anions were mostly tried only with parallel spins, so their net spin is undecided.", "known_error": "Against 60 measured levels of pairs, most of them in Si and none a deep one in an oxide, this method's HSE06 missed by 0.09 eV on average and by at most 0.42, so close levels or spins may be in the wrong order, and 14 of the 60 came out metastable or at or beyond a band's edge. Against 18 measured binding energies HSE06 missed by 0.21 eV on average and by at most 0.74, nearly always binding too strongly. Other functionals' values weren't checked against measurements. Levels in wide-gap oxides and nitrides are probably less sure, since they move with the share of exact exchange. The large cell moved about 95% of r²SCAN's levels and bindings by 0.09 eV or less, though it tends to move a layered host's further. Searching 61 defects again, with three times the random moves, found a lower state in HSE06 for 5 of them, by 0.2 to 0.5 eV, and at 7 of 183 stable charges.", "definitions": "The two parts are nearest neighbours of their kinds of site, and an interstitial lies beside its partner or on an atom beside it. A binding energy is the separate parts' energy less the pair's, so it's positive where they attract. At a fixed charge the parts share it in the cheapest way that their counted states allow, which may leave a hole (h⁺) or an electron (e⁻) to the crystal. At a given Fermi level each has its own stable charge, and electrons come and go at that level. A neutral defect is the lowest of its neutral state and its charged ones with their carriers given to the crystal, at the band's edge or self-trapped. Each charge has the lowest sites, shape and spin that were found for it, so a level may join states on unlike sites. Levels are thermodynamic. Stable charges, structures and unlabelled values are HSE06's. A level at or just beyond an edge is of a localised state, and may lie inside the real gap, above all where HSE06's is too narrow. Another functional's values are for the same charges, from its own valence band, and may lie outside its own gap. They're left out where no such state was obtained in it, or its lowest isn't counted. A state isn't counted if a carrier has over 30% of its weight spread on the far half of the atoms, so shallow, hydrogen-like levels are missing, and such a donor or acceptor shows as charged across the gap. Nor is one in which the host breaks down at an extreme charge, by joining its anions with more holes than the parts bring or by further atoms leaving their sites, though most that have a milder charge's shape do count, as do most pairs with v_O at +2. Such states weren't searched in full. A state's energy is its cell's less the perfect cell's, with its electrons exchanged at the valence band's top and no reservoir for its atoms. Its nearest atoms are in Å from its middle. An atom's moment is the spin in its share of the cell, which can be a neighbour's dangling bond's. A small v is a vacancy.", "band_gap_eV": {"HSE06": 5.69, "PBE0": 6.45, "r2SCAN": 4.59}, "binding_energies": {"at_fixed_charge": [{"reaction": "Sn_Hf(0) + Ti_Hf(+1) → Sn_Hf–Ti_Hf(+1)", "binding_eV": {"HSE06": 0.08, "PBE0": 0.08}}, {"reaction": "Sn_Hf(0) + Ti_Hf(0) → Sn_Hf–Ti_Hf(0)", "binding_eV": {"HSE06": 0.04, "PBE0": 0.04, "r2SCAN": 0.04, "r2SCAN_in_the_large_cell": 0.04}}, {"reaction": "Sn_Hf(0) + Ti_Hf(-1) → Sn_Hf–Ti_Hf(-1)", "binding_eV": {"HSE06": 0.05, "PBE0": 0.05, "r2SCAN": 0.06, "r2SCAN_in_the_large_cell": 0.05}}, {"reaction": "Sn_Hf(-2) + Ti_Hf(-1) → Sn_Hf–Ti_Hf(-3)", "binding_eV": {"HSE06": -0.15, "PBE0": -0.15, "r2SCAN": -0.15, "r2SCAN_in_the_large_cell": -0.18}}], "by_fermi_level_in_HSE06": [{"fermi_level": "the host's own trapped hole's", "reaction": "Sn_Hf(+1) + Ti_Hf(+1) + e⁻ → Sn_Hf–Ti_Hf(+1)", "binding_eV": {"HSE06": 0.03}}, {"fermi_level": "mid-gap", "reaction": "Sn_Hf(0) + Ti_Hf(0) → Sn_Hf–Ti_Hf(0)", "binding_eV": {"HSE06": 0.04}}, {"fermi_level": "the conduction band's bottom", "reaction": "Sn_Hf(-2) + Ti_Hf(-2) → Sn_Hf–Ti_Hf(-3) + e⁻", "binding_eV": {"HSE06": -0.53}}], "between_neutral_defects_in_HSE06": {"binding_eV": {"HSE06": 0.04}, "with_their_carriers_in_the_crystal": []}, "further_apart_in_r2SCAN": {"charge": 0, "about": "Some pairings beyond nearest neighbours, on the nearest pair's kinds of site, each relaxed once at its spin, with no search. A negative energy means that it's bound more strongly.", "pairings": [{"sites_apart_Å": 4.54, "energy_above_the_nearest_pair_eV": {"r2SCAN": 0.04}}]}}, "stable_charges_in_HSE06": [1, 0, -1, -3], "charge_transition_levels": [{"transition": "(+1/0)", "above_valence_band_eV": {"HSE06": 0.35, "PBE0": 0.73}, "below_conduction_band_in_HSE06_eV": 5.34}, {"transition": "(0/-1)", "above_valence_band_eV": {"HSE06": 3.73, "PBE0": 4.11, "r2SCAN": 3.31, "r2SCAN_in_the_large_cell": 3.32}, "below_conduction_band_in_HSE06_eV": 1.96}, {"transition": "(-1/-3)", "above_valence_band_eV": {"HSE06": 4.64, "PBE0": 5.04, "r2SCAN": 3.92, "r2SCAN_in_the_large_cell": 3.94}, "below_conduction_band_in_HSE06_eV": 1.05}], "levels_of_metastable_charges_between": [{"transition": "(-1/-2)", "above_valence_band_eV": {"HSE06": 4.89, "r2SCAN": 3.92}, "below_conduction_band_in_HSE06_eV": 0.8}, {"transition": "(-2/-3)", "above_valence_band_eV": {"HSE06": 4.4, "r2SCAN": 3.92}, "below_conduction_band_in_HSE06_eV": 1.29}], "parts_alone": {"Sn_Hf": {"stable_charges_in_HSE06": [1, 0, -2], "charge_transition_levels": [{"transition": "(+1/0)", "above_valence_band_eV": {"HSE06": 0.16, "PBE0": 0.54}, "below_conduction_band_in_HSE06_eV": 5.53}, {"transition": "(0/-2)", "above_valence_band_eV": {"HSE06": 4.54, "PBE0": 4.94, "r2SCAN": 3.82, "r2SCAN_in_the_large_cell": 3.82}, "below_conduction_band_in_HSE06_eV": 1.15}], "levels_of_metastable_charges_between": [{"transition": "(0/-1)", "above_valence_band_eV": {"HSE06": 4.76, "PBE0": 5.17, "r2SCAN": 4.01, "r2SCAN_in_the_large_cell": 4.01}, "below_conduction_band_in_HSE06_eV": 0.92}, {"transition": "(-1/-2)", "above_valence_band_eV": {"HSE06": 4.31, "PBE0": 4.71, "r2SCAN": 3.62, "r2SCAN_in_the_large_cell": 3.63}, "below_conduction_band_in_HSE06_eV": 1.37}]}, "Ti_Hf": {"stable_charges_in_HSE06": [1, 0, -1, -2], "charge_transition_levels": [{"transition": "(+1/0)", "above_valence_band_eV": {"HSE06": 0.31, "PBE0": 0.69}, "below_conduction_band_in_HSE06_eV": 5.38}, {"transition": "(0/-1)", "above_valence_band_eV": {"HSE06": 3.74, "PBE0": 4.12, "r2SCAN": 3.33, "r2SCAN_in_the_large_cell": 3.33}, "below_conduction_band_in_HSE06_eV": 1.95}, {"transition": "(-1/-2)", "above_valence_band_eV": {"HSE06": 5.31, "PBE0": 5.71, "r2SCAN": 4.45, "r2SCAN_in_the_large_cell": 4.45}, "below_conduction_band_in_HSE06_eV": 0.38}]}}, "states": [{"method": "HSE06", "charge": 1, "stable_for_fermi_levels_eV": [0.0, 0.35], "net_spin_μB": 1, "structure": "One Sn lies on a 7-fold site of Hf, with 7 O at 2.02 to 2.37 Å. One Ti lies on a 7-fold site of Hf, with 7 O at 1.88 to 2.23 Å. Those two atoms are 3.40 Å apart. Its largest moments, in μB, are 0.83 on O.", "energy_eV": {"HSE06": 22923.66}, "of_which_Kumagai_Oba_correction_eV": -0.135, "nearest_atoms": ["Sn -1.27 0.23 -1.10", "Ti 1.27 -0.23 1.10", "O 0.00 -1.44 1.76", "O 2.68 -1.21 0.15", "O -0.19 1.79 -1.78", "O 0.45 -0.77 -0.73", "O 1.79 1.25 2.43", "O -0.41 0.93 0.88", "O -1.96 -1.12 -2.51", "O 2.29 -1.18 2.67", "O -2.74 1.40 -0.12", "O -2.36 -1.21 0.08", "O 2.19 1.39 -0.12", "O -2.49 1.38 -2.78"], "next_state_found": {"method": "HSE06", "higher_by_eV": {"HSE06": 0.22}, "net_spin_μB": 1, "structure": "One Sn lies on a 7-fold site of Hf, with 7 O at 2.01 to 2.41 Å. One Ti lies on a 7-fold site of Hf, with 7 O at 1.87 to 2.34 Å. Those two atoms are 3.22 Å apart. Its largest moments, in μB, are 0.79 on O."}}, {"method": "HSE06", "charge": 0, "stable_for_fermi_levels_eV": [0.35, 3.73], "net_spin_μB": 0, "structure": "One Sn lies on a 7-fold site of Hf, with 7 O at 2.01 to 2.45 Å. One Ti lies on a 7-fold site of Hf, with 7 O at 1.88 to 2.32 Å. Those two atoms are 3.21 Å apart.", "energy_eV": {"HSE06": 22924.009}, "of_which_Kumagai_Oba_correction_eV": 0, "nearest_atoms": ["Sn -1.18 0.22 -1.07", "Ti 1.18 -0.22 1.07", "O 0.09 -1.59 1.75", "O -0.38 0.88 0.80", "O 0.52 -0.82 -0.76", "O -0.10 1.74 -1.86", "O 1.85 1.23 2.40", "O 2.73 -1.24 0.12", "O -1.88 -1.14 -2.51", "O -2.72 1.34 -0.18", "O -2.30 -1.28 0.08", "O 2.35 -1.22 2.68", "O 2.31 1.39 -0.17", "O -2.42 1.37 -2.84"]}, {"method": "HSE06", "charge": -1, "stable_for_fermi_levels_eV": [3.73, 4.64], "net_spin_μB": 1, "structure": "One Sn lies on a 7-fold site of Hf, with 7 O at 2.01 to 2.49 Å. One Ti lies on a 7-fold site of Hf, with 7 O at 2.02 to 2.28 Å. Those two atoms are 3.18 Å apart. Its largest moments, in μB, are 0.89 on Ti.", "energy_eV": {"HSE06": 22927.734}, "of_which_Kumagai_Oba_correction_eV": 0.309, "nearest_atoms": ["Sn -1.20 0.20 -1.03", "Ti 1.20 -0.20 1.03", "O 0.51 -0.84 -0.80", "O 0.04 -1.67 1.79", "O -0.48 0.93 0.78", "O -0.13 1.73 -1.86", "O -1.91 -1.14 -2.49", "O -2.80 1.33 -0.19", "O 2.80 -1.30 0.05", "O 1.84 1.30 2.48", "O -2.34 -1.30 0.09", "O 2.29 1.38 -0.16", "O 2.36 -1.24 2.70", "O -2.46 1.36 -2.84"]}, {"method": "HSE06", "charge": -2, "stable_for_fermi_levels_eV": null, "net_spin_μB": 2, "structure": "One Sn lies on a 7-fold site of Hf, with 7 O at 2.05 to 2.55 Å. One Ti lies on a 7-fold site of Hf, with 7 O at 1.96 to 2.44 Å. Those two atoms are 3.76 Å apart. Its largest moments, in μB, are 0.90 on Ti, 0.40 on Sn and 0.10 on O.", "energy_eV": {"HSE06": 22932.619}, "of_which_Kumagai_Oba_correction_eV": 0.767}, {"method": "HSE06", "charge": -3, "stable_for_fermi_levels_eV": [4.64, 5.69], "net_spin_μB": 1, "structure": "One Sn lies on a 7-fold site of Hf, with 7 O at 2.13 to 2.65 Å. One Ti lies on a 7-fold site of Hf, with 7 O at 1.92 to 2.56 Å. Those two atoms are 3.71 Å apart. Its largest moments, in μB, are 0.89 on Ti.", "energy_eV": {"HSE06": 22937.017}, "of_which_Kumagai_Oba_correction_eV": 1.394, "nearest_atoms": ["Sn -1.33 1.27 0.25", "Ti 1.33 -1.27 -0.25", "O 0.55 0.29 0.54", "O -0.37 -2.34 -0.47", "O 0.58 -0.58 -2.08", "O -0.36 3.04 -0.48", "O 2.93 -0.13 -1.16", "O 2.00 -2.70 1.26", "O 2.44 -2.81 -1.39", "O -0.73 2.04 2.27", "O -2.36 -0.31 -1.36", "O 2.69 -0.13 1.59", "O -2.83 -0.36 1.55", "O -3.28 2.59 1.39", "O -2.80 2.53 -1.55"], "next_state_found": {"method": "HSE06", "higher_by_eV": {"HSE06": 0.07}, "net_spin_μB": 1, "structure": "One Sn lies on a 7-fold site of Hf, with 7 O at 2.11 to 2.68 Å. One Ti lies on a 7-fold site of Hf, with 7 O at 1.95 to 2.33 Å. Those two atoms are 3.14 Å apart. Its largest moments, in μB, are 0.89 on Ti."}}, {"method": "HSE06", "charge": -4, "stable_for_fermi_levels_eV": null, "net_spin_μB": 2, "structure": "One Sn lies on a 7-fold site of Hf, with 6 O at 2.08 to 2.63 Å. One Ti lies on a 7-fold site of Hf, with 7 O at 2.08 to 2.33 Å. Those two atoms are 3.16 Å apart. Its largest moments, in μB, are 1.58 on Ti.", "energy_eV": {"HSE06": 22942.785}, "of_which_Kumagai_Oba_correction_eV": 2.277}, {"method": "HSE06", "charge": -6, "stable_for_fermi_levels_eV": null, "net_spin_μB": 0, "structure": "One Sn lies 0.38 Å from a 7-fold site of Hf, with 6 O at 2.07 to 2.66 Å. One Ti lies 0.34 Å from a 7-fold site of Hf, with 7 O at 2.11 to 2.45 Å. Those two atoms are 3.30 Å apart.", "energy_eV": {"HSE06": 22956.536}, "of_which_Kumagai_Oba_correction_eV": 4.3}], "search": {"charges_tried": [-6, -5, -4, -3, -2, -1, 0, 1, 2, 3], "r2SCAN_relaxations_in_the_small_cell": 525, "r2SCAN_relaxations_in_the_main_cell": 51, "HSE06_relaxations": 25}, "host_crystal": {"lattice": "relaxed in r²SCAN", "primitive_cell_Å": ["5.1140 0.0000 -0.0063", "0.0000 5.1815 0.0000", "-0.8642 0.0000 5.2243"], "atoms_Å": ["Hf 0.8923 0.2168 1.5230", "Hf 3.3574 4.9648 3.6950", "Hf 3.7896 2.8075 1.0828", "Hf 0.4602 2.3740 4.1351", "O -0.1845 3.8465 2.7241", "O 4.4343 1.3350 2.4938", "O 4.0022 1.2557 5.1060", "O 0.2476 3.9258 0.1120", "O 1.6318 0.8613 3.4243", "O 2.6180 4.3202 1.7937", "O 2.1859 3.4521 4.4058", "O 2.0639 1.7294 0.8121"], "static_permittivity_in_r2SCAN_xx_yy_zz": [19.8, 18.3, 15.0], "supercells": {"small": {"atoms": 96, "nearest_image_Å": 10.6}, "main": {"atoms": 144, "nearest_image_Å": 12.4, "matrix": [[-1, 2, -1], [1, 2, 1], [2, -1, -1]], "k_point": [0.23, -0.23, -0.208]}, "large": {"atoms": 288, "nearest_image_Å": 15.9}}}, "notes_on_the_results": {"notes_with_values_in_HSE06_unless_they_name_another_method": ["In HSE06 the host traps a hole by itself, 0.10 eV from the band's edge, so a further one that a defect holds no more than 0.05 eV deeper isn't counted."]}, "run_times": ["search of many r²SCAN relaxations, four at a time, in the small cell, 12 runs (96 atoms): 1,681 to 4,391 s each on 16 vCPUs (AMD EPYC, Intel Xeon).", "r²SCAN relaxation, in the main cell, 53 runs: 77 to 948 s each on 8 vCPUs (AMD EPYC, Intel Xeon).", "HSE06 band edges, in the primitive cell (12 atoms): 17 s on 32 vCPUs (AMD EPYC).", "r²SCAN band edges, in the primitive cell, 2 runs (12 atoms): 8 to 42 s each on 32 vCPUs (AMD EPYC).", "HSE06 relaxation, in the main cell, 26 runs: 7 to 39 s each on one H100.", "r²SCAN relaxation, in the large cell: 94 s on 32 vCPUs (AMD EPYC).", "r²SCAN relaxation, in the large cell, 4 runs: 7 to 14 s each on one H100.", "PBE0 relaxation, in the main cell, 7 runs: 6 to 20 s each on one H100.", "PBE0 band edges, in the primitive cell (12 atoms): 15 s on 32 vCPUs (AMD EPYC)."]}